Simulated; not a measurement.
{"formula": "Sc3AlO6", "space_group": "R-3", "property": "spin–orbit splittings at the band edges", "method": {"name": "r²SCAN with spin–orbit coupling", "program": "dft", "known_error": "In our tests on 11 semiconductors with no atom heavier than tellurium, r²SCAN's split-off energies were typically 5% under the measured ones (in Carrier and Wei, arXiv:cond-mat/0403409), while its gaps are usually too narrow, and its spin splittings have had only one test against measurement (Sakano et al., arXiv:1205.3005)."}, "notes": ["The bands, and so the gap, were made self-consistent with spin–orbit coupling, with no atom moved.", "The crystal has an inversion, which with time reversal keeps every level twofold, so no band's spins are split.", "Coordinates of k are in the reciprocal axes of the conventional cell.", "The remaining notes are on the crystal's structure and ground state.", "The gap in r²SCAN is typically 20 to 30% too narrow, by our tests."], "structure": {"cell": {"a": 8.681, "c": 10.099}, "sites": [["Sc", "18f", 0.0422, 0.268, 0.205], ["Al", "3a", 0, 0, 0], ["Al", "3b", 0, 0, 0.5], ["O", "18f", 0.0269, 0.1845, 0.8843], ["O", "18f", 0.0263, 0.202, 0.4011]], "relaxed_in": "r²SCAN", "starting_structure": "a calculated one from the Alexandria database"}, "values": {"r²SCAN_gap_without_the_coupling_eV": 4.98, "r²SCAN_gap_with_the_coupling_eV": 4.98, "valence_top_at": "zone-boundary point k = (0.5, 0.5, 0)", "conduction_bottom_at": "Γ", "valence_spin_splitting_meV": 0, "valence_spin_splitting_coefficient_α_eV_Å": 0, "conduction_spin_splitting_meV": 0, "conduction_spin_splitting_coefficient_α_eV_Å": 0}, "ground_state": {"method": "r²SCAN", "program": "dft", "energy_above_hull_meV_per_atom": 0, "magnetic_order": "none"}, "notes_on_the_results": {"notes": ["Without the coupling, the conduction edge at Γ has three levels within 226 meV. With it, the second pair of levels there lies 226 meV higher than the first, and the third 227 meV higher. The closest fit to one threefold level has a split-off energy of 2.5 meV. That doesn't count as a value, since unrelated levels can fit so small an energy by chance.", "Without the coupling, the valence edge isn't a threefold level that lies clear of the other bands, so it gets no split-off energy."]}, "run_times": {"this_property": ["r²SCAN+SOC single point with band energies (20 atoms, 54 k-points, with a search for the band edges): 4.1 min on 16 vCPUs (Intel Xeon)."]}}